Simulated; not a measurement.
{"formula": "LaIrAuSn2", "space_group": "P4/nmm", "property": "plasma frequency and Fermi velocity", "method": {"name": "r²SCAN", "program": "The DFT code and BoltzTraP2 26.3.1", "known_error": "In our tests on 28 metals, its plasma frequencies missed the measured ones by 13% in the median and were mostly too high, most of all in the magnets Fe and FeSn, at 1.7 and 2.6 times the measured."}, "notes": ["BoltzTraP2 interpolated the bands from 594 irreducible k-points. The sums over the Fermi surface are at 300 K, without spin–orbit coupling. The plasma frequency is Drude's, unscreened. All electrons are taken to have one mean free path λ, which isn't calculated. Correlations that make electrons heavier are left out."], "structure": {"origin_choice": 2, "cell": {"a": 4.638, "c": 10.765}, "sites": [["La", "2c", 0.25, 0.25, 0.2547], ["Ir", "2c", 0.25, 0.25, 0.6216], ["Au", "2a", 0.75, 0.25, 0], ["Sn", "2b", 0.75, 0.25, 0.5], ["Sn", "2c", 0.25, 0.25, 0.8595]], "relaxed_in": "r²SCAN", "starting_structure": "a calculated one from the Open Quantum Materials Database"}, "values": {"plasma_frequency_eV": 4.53, "rms_fermi_velocity_1e5_m_per_s": 6.01, "resistivity_times_mean_free_path_1e-16_ohm_m2": 15.2, "lowest_plasma_frequency_eV": 3.14, "highest_plasma_frequency_eV": 5.08, "resistivity_times_mean_free_path_along_best_axis_1e-16_ohm_m2": 12.5, "resistivity_times_mean_free_path_along_worst_axis_1e-16_ohm_m2": 26.8}, "ground_state": {"method": "r²SCAN", "program": "dft", "energy_above_hull_meV_per_atom": 0, "magnetic_order": "none"}, "notes_on_the_results": {"notes": ["The plasma frequency is 5.08 eV in the ab plane and 3.14 along c, with a root mean square of 4.53. On their own k-mesh, these sums have 0.50 states per eV and atom at the Fermi level.", "The resistivity times λ is 12.5 × 10⁻¹⁶ Ω m² in the ab plane and 26.8 along c, with a harmonic mean of 15.2."]}, "run_times": {"this_property": ["r²SCAN single point with band energies (10 atoms, 196 k-points, bands at 40 k-points): 17 s on 4 vCPUs (AMD EPYC).", "r²SCAN single point with band energies, 6 runs (10 atoms, 196 k-points): from 13 s (bands at 98 k-points) to 31 s (bands at 320 k-points) on 16 vCPUs (AMD EPYC), summing to 2.2 min.", "BoltzTraP2, band interpolation and Boltzmann transport, 4 runs (10 atoms, 7 bands): from 5 s (40 irreducible k-points) to 9 s (594 irreducible k-points) on 4 vCPUs (AMD EPYC), summing to 27 s.", "Together these used 38 vCPU-minutes."]}}